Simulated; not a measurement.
{"formula": "Sn4AsTe2S", "space_group": "P2/m", "property": "Mössbauer parameters", "of": {"nucleus": "119Sn"}, "method": {"name": "r²SCAN+rVV10", "program": "dft", "known_error": "In our tests its isomer shifts missed 27 measured ones by 0.12 mm/s on average, and its splittings were typically a quarter off, and too large for tin(II)."}, "notes": ["The parameters are for atoms at rest. Velocities are for the γ ray of 23.87 keV. The splitting has the sign of eQVzz, for the excited level's tabulated quadrupole moment Q of −132 mb (Stone, IAEA, INDC(NDS)-0833, 2021). A site's number counts its element's sites in the structure's order.", "The isomer shift is against CaSnO₃ or SnO₂, from the density at the nucleus by a straight line that is fitted to the measured shifts of 27 sites. How well it ranks similar crystals hasn't been tested.", "Spin–orbit coupling is left out, which can move the gradients at and beside Sn and Te. In our tests it moved some heavy elements' by next to nothing, and Bi's in Bi₂Se₃ by over half."], "values": {"sites": {"Sn1": {"isomer_shift_mm_per_s": 3.38, "quadrupole_splitting_mm_per_s": 0.7, "Vzz_1e21_V_per_m2": -8.44, "asymmetry": 0.03, "Vzz_axis": "along its bonds to As and Te"}, "Sn2": {"isomer_shift_mm_per_s": 3.14, "quadrupole_splitting_mm_per_s": -0.71, "Vzz_1e21_V_per_m2": 8.47, "asymmetry": 0.2, "Vzz_axis": "along its bonds to S and Te"}}, "mean_isomer_shift_mm_per_s": 3.26}, "structure": {"cell": {"a": 7.368, "b": 4.217, "c": 7.446, "beta": 109.12}, "sites": [["Sn", "2m", 0.2585, 0, 0.7763], ["Sn", "2n", 0.2383, 0.5, 0.223], ["As", "1a", 0, 0, 0], ["Te", "1f", 0, 0.5, 0.5], ["Te", "1g", 0.5, 0, 0.5], ["S", "1e", 0.5, 0.5, 0]], "relaxed_in": "r²SCAN+rVV10", "starting_structure": "a calculated one from the Alexandria database"}, "ground_state": {"method": "r²SCAN+rVV10", "program": "dft", "energy_above_hull_meV_per_atom": 59, "magnetic_order": "none"}, "notes_on_the_results": {"notes": ["By Löwdin's projections, Sn1's valence shell holds 1.82 s and 1.91 p electrons, of which the p orbital along the axis of Vzz holds 0.69 electrons, and the two across it 0.61 each on average; Sn2's valence shell holds 1.76 s and 1.99 p electrons, of which the p orbital along the axis of Vzz holds 0.61 electrons, and the two across it 0.69 each on average. These counts move charge from anions to cations, so they compare only between sites with like neighbours, and to about 0.03 electron. In our tests an imbalance of under 0.2 electron followed the gradient poorly. In a few test crystals an s electron was worth about +3.6 mm/s of shift, and a p electron −0.4."]}, "run_times": {"this_property": ["r²SCAN+rVV10 single point with electric field gradients, 2 runs (8 atoms): 18 s (864 k-points) and 36 s (1,760 k-points) on 16 vCPUs (AMD EPYC).", "r²SCAN+rVV10 single point (8 atoms, 384 k-points): 15 s on 16 vCPUs (AMD EPYC).", "Together these used 18 vCPU-minutes."]}}